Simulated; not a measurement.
{"formula": "Mg2ZrRh4Ga", "space_group": "P4/mmm", "property": "optical response and colour of a metal", "method": {"name": "r²SCAN", "program": "dft", "known_error": "In our tests on 21 metals, its reflectance near 633 nm missed the measured one by 4 percentage points in the median, but by 19 to 28 in copper, TiN and AuAl₂, and in an earlier test by 38 in VN."}, "notes": ["The spectrum is that of independent particles, without local fields or spin–orbit coupling. The free electrons' damping isn't calculated, but taken as 0.1 eV. The transitions between bands are smeared by 0.1 eV, and their lifetimes, which would smooth peaks and dips, are left out.", "A reflectance is a flat surface's at normal incidence, and the colour is that of its mirror reflection in daylight. They and ε are means over polarisations. The film is free-standing and has that mean ε, and the sunlight is AM1.5G. The sphere is far smaller than the wavelength, and a value for a range is a mean over photon energy.", "The lowest plasmon is taken as the first energy at which ε₁ rises through zero with an ε₂ under 2, or under 5 if that zero is sharp. The strongest peak of energy loss can lie far higher. Over 8 eV ε₁ often grazes zero, so the plasmon can be many eV wide, and another zero could have counted. Its energy hasn't been tested against measurement."], "values": {"unscreened_plasma_energy_of_free_electrons_eV": 4.07, "least_unscreened_plasma_energy_over_polarisations_eV": 3.97, "polarisation_of_plasmon_and_onset": "none, as they are those of the mean ε", "lowest_plasmon_eV": 16.12, "interband_onset_eV": null, "reflectance_percent": {"450 nm": 50, "550 nm": 51, "633 nm": 54, "650 nm": 54}, "permittivity_at_633_nm": {"ε1": 1.2, "ε2": 21}, "interband_ε2": {"0.5 eV": 27, "0.75 eV": 32, "1 eV": 28, "1.25 eV": 26, "1.5 eV": 23, "2 eV": 20, "3 eV": 14, "5 eV": 10}, "colour_CIELAB": {"L*": 77, "a*": 1, "b*": 1, "C*": 2}, "sunlight_absorbed_by_an_opaque_piece_percent": 45, "daylight_through_a_10_nm_film_percent": 23, "width_of_hyperbolic_range_eV": 0.0, "absorption_of_a_small_sphere_in_water_um2_per_um3": {"400 to 700 nm": 14, "700 to 1350 nm": 5.2}, "mean_interband_ε2_from_800_to_2500_nm": 27}, "structure": {"cell": {"a": 4.373, "c": 6.266}, "sites": [["Mg", "1a", 0, 0, 0], ["Mg", "1d", 0.5, 0.5, 0.5], ["Zr", "1b", 0, 0, 0.5], ["Rh", "4i", 0, 0.5, 0.239], ["Ga", "1c", 0.5, 0.5, 0]], "relaxed_in": "r²SCAN", "starting_structure": "a calculated one from the Open Quantum Materials Database"}, "ground_state": {"method": "r²SCAN", "program": "dft", "energy_above_hull_meV_per_atom": 0, "magnetic_order": "none"}, "notes_on_the_results": {"notes": ["The free electrons' plasma energy is 4.07 eV (4.0 across c and 4.3 along c). The mean ε₁ first rises through zero at 0.74 eV, but with an ε₂ of 35 that is too damped to count as a plasmon. The lowest zero that is sharp, or has little loss, is the plasmon at 16.12 eV.", "Up to 8 eV, the mean ε₂ of the transitions between bands has a local peak of 32 at 0.8 eV. It is already over 1 at 0.3 eV, the lowest energy that is looked at, so no onset is given. A clear window, in which it stays under 1 just above the plasmon, is looked for only where the plasmon lies under 5 eV.", "At 633 nm, by axis, ε is −2.1 + 23i across c and 7.7 + 18i along c. Depending on the polarisation, it reflects 58% across c and 47% along c, a contrast of 11 points.", "The absorption of a small sphere of it in water has no strong, clear peak between 0.5 and 5 eV, but rises to 50 μm² per μm³ by 5 eV. The sphere's plasmon needs ε₁ near −3.5 and a small ε₂.", "From 4.17 eV to 5.10 eV, ε₁ is negative for one polarisation and positive for another, and that is the widest of several such stretches. But to count as hyperbolic it has to be larger in size than ε₂ in both, and no such range is 0.05 eV wide. Within that stretch it comes nearest at 4.92 eV, where ε is −1.4 + 9.5i across c and 1.2 + 11i along c."]}, "run_times": {"this_property": ["r²SCAN single point with independent-particle optics (8 atoms, 490 k-points, 62 empty bands): 19 min on 4 vCPUs (AMD EPYC)."]}}